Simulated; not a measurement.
{"title": "On β-PbF₂(111), one Pb atom takes 1 HCOO in exchange for the surface's halide", "sort": "ligand exchange", "process": "A model of a step in thermal atomic layer etching. Materials and reagents are varied systematically, so this pair needn't be a known or workable etch.", "surface": "β-PbF₂(111). The reacting atom is one of the top Pb atoms, chosen for its low coordination. It starts with 7 F as neighbours, of which no F is terminal.", "notation": "Each energy is that of its equation's right side less the left, so it's negative where energy is released. What isn't in square brackets is a gas.", "series": [{"series": "On fluorides and fluorinated surfaces, a metal atom takes 1 HCOO in exchange for the surface's halide", "what_changes": "the surface", "here": "β-PbF₂(111)"}, {"series": "On the (111) face of a fluorite difluoride, a metal atom takes 1 HCOO in exchange for the surface's halide", "what_changes": "the compound", "here": "PbF₂"}, {"series": "On β-PbF₂(111), one Pb atom takes 1 of an anionic ligand in exchange for the surface's halide", "what_changes": "the ligand", "here": "HCOO"}, {"series": "On β-PbF₂(111), one Pb atom takes one HCOO after another", "what_changes": "their number", "here": 1}], "method": {"slab": "The slab was cut from the crystal, at r²SCAN+rVV10's lattice, as a stoichiometric and nonpolar one whose ending the learned potential PET-MAD chose. Both its sides were relaxed in r²SCAN+rVV10 before its lowest atoms were held. For this record DFT relaxed all but the 18 held atoms of the slab's 81 (Pb₂₇F₅₄), in a periodic cell of 12.50 by 12.50 Å at 60° (1.35 nm²) that is 27.5 Å high.", "dft": "Plane-wave PAW DFT in our DFT code, with a cutoff of 570 eV (around which the plane waves fade out), the Γ point alone, Gaussian smearing of 0.02 eV and a dipole correction. Each gas is one molecule in a box, at the same cutoff. Structures were converged on r²SCAN+rVV10's own forces, to 0.03 eV/Å unless a doubt says otherwise, by our optimiser, in which a learned potential only chooses the next point. Each energy is then a single point with a search for lower electronic states, magnetic ones included. The values in HSE06-D3(BJ), rev-vdW-DF2, RPBE and ωB97M-V are such single points on r²SCAN+rVV10's structures, and not those methods' own minima or saddles. RPBE has no dispersion term, so can put a state that dispersion binds, as it does a large adsorbed molecule, far too high.", "search": "Each changed surface was searched with the potential PET-MAD-S 1.6, learned from r²SCAN without spin, with D3(BJ) added, in 144 to 528 relaxations from random starts, short hot dynamics, ligands placed anew and hops of anions. Only forms in which every ligand is whole and bonded to the reacting atom, and no other metal atom has moved by over 1.6 Å, were counted. Those counts include a deeper search, from new starts and with more moves of anions, for the surface without its Pb atom and 2 F. The vacancy was also searched without the limit on moves, which gained 0.1 eV at most. Molecules' shapes and spins were searched with the learned potential OrbMol-v2. DFT relaxed the lowest one or few of each, and its own lowest is given. A lower form may exist.", "crystal": "The bulk crystal is PbF₂ in the space group Fm-3m, relaxed in r²SCAN+rVV10, with a 6×6×6 mesh of k-points."}, "known_errors": ["This sort missed our check against the temperatures at which chlorosilanes and TiCl₄ begin to etch fluoride powders, which tests only an order. Over 17 cases, the energy of an atom's whole removal from one flat face in r²SCAN+rVV10 put 28 of 38 like pairs (74%) in the measured order, where the mark was 75% and chance gives 50%. Those cases rest on seven slabs, and no other ligand or sort of surface was tested.", "A search with twice the effort and another seed led DFT to a form of one of the changed surfaces over 0.1 eV lower in 11 of 46 repeated cases (by up to 1.33 eV). Those repeats were made without any deeper search. On halides, slabs with 1.5 to 2.1 times the atoms changed 12 cases' energies by 0.076 eV on average (2.1% of their mean size), and by at most 0.22. VASP, on the same structures and where it found the same total moments, changed 26 cases' energies by 0.035 eV on average (1.3% of their mean size), and by at most 0.18. A finer k-mesh changed 24 cases' energies by 0.007 eV on average (0.2% of their mean size), and by at most 0.08.", "With two or more ligands on the atom, one search alone can miss a far lower form. ", "Molecules and crystals passed our check of the changes between like cases, against measured or tabulated enthalpies, which include the vibrations that these energies lack. r²SCAN+rVV10's mean errors, with their shares of the enthalpies' mean size, were 0.17 eV (5%) for 19 sublimations of halides, 0.10 eV (9%) for 13 gaseous dimers and adducts, 0.31 eV (33%) for 9 gas reactions that each exchange two to four F for Cl (half of it from InF₃ alone) and 0.33 eV (35%) for 4 reactions that form gaseous acetylacetonates. In the first two groups its values mostly lie above the enthalpies. On r²SCAN+rVV10's structures the four shares were 4, 8, 50 and 52% in HSE06-D3(BJ); 11, 10, 39 and 46% in rev-vdW-DF2; 43, 42, 41 and 53% in RPBE; 4, 5, 35 and 24% in ωB97M-V.", "Energies are electronic ones, extrapolated to no smearing, with no zero-point, thermal or entropy terms and no spin–orbit coupling. They hold for this slab and coverage, and the slab's size wasn't varied for this case.", "These are differences between minima. No barrier was calculated, nor any decomposition of the ligands, and each gas is the one written molecule, though some would condense or form larger ones."], "doubts": ["Some of these results are doubtful; see the notes after them."], "values": [{"quantity": "energy to take up the last ligand from its acid", "definition": "[the starting surface] + HCOOH → [the surface with 1 HCOO on its Pb atom and 1 F fewer] + HF", "eV": {"r²SCAN+rVV10": -0.08, "HSE06-D3(BJ)": 0.22, "rev-vdW-DF2": 0.5, "RPBE": 1.36, "ωB97M-V": -0.07}, "agreement": "The 4 methods with dispersion disagree on the sign, and span 0.58 eV. RPBE, without dispersion, has the opposite sign to r²SCAN+rVV10."}, {"quantity": "energy for the atom to leave with its ligands", "definition": "[the surface with 1 HCOO on its Pb atom and 1 F fewer] → [the surface without its Pb atom and 2 F] + PbF(HCOO)", "eV": {"r²SCAN+rVV10": 2.63, "HSE06-D3(BJ)": 2.72, "rev-vdW-DF2": 2.59, "RPBE": 1.47, "ωB97M-V": 2.7}, "agreement": "The 4 methods with dispersion agree on the sign, and span 0.13 eV, or 5% of r²SCAN+rVV10's value. RPBE, without dispersion, has the same sign as r²SCAN+rVV10."}, {"quantity": "energy for the atom to leave as its plain halide", "definition": "[the starting surface] → [the surface without its Pb atom and 2 F] + PbF₂", "eV": {"r²SCAN+rVV10": 2.88, "HSE06-D3(BJ)": 3.24, "rev-vdW-DF2": 3.33, "RPBE": 2.96, "ωB97M-V": 2.92}, "agreement": "The 4 methods with dispersion agree on the sign, and span 0.45 eV, or 16% of r²SCAN+rVV10's value. RPBE, without dispersion, has the same sign as r²SCAN+rVV10."}, {"quantity": "energy of the whole removal from this site", "definition": "[the starting surface] + HCOOH → [the surface without its Pb atom and 2 F] + PbF(HCOO) + HF", "eV": {"r²SCAN+rVV10": 2.55, "HSE06-D3(BJ)": 2.94, "rev-vdW-DF2": 3.08, "RPBE": 2.83, "ωB97M-V": 2.63}, "agreement": "The 4 methods with dispersion agree on the sign, and span 0.53 eV, or 21% of r²SCAN+rVV10's value. RPBE, without dispersion, has the same sign as r²SCAN+rVV10."}, {"quantity": "energy of the whole removal from the bulk crystal", "definition": "[one Pb atom's share of the bulk crystal] + HCOOH → PbF(HCOO) + HF", "eV": {"r²SCAN+rVV10": 2.28, "HSE06-D3(BJ)": 2.2, "rev-vdW-DF2": 2.06, "RPBE": 1.29, "ωB97M-V": 2.26}, "agreement": "The 4 methods with dispersion agree on the sign, and span 0.22 eV, or 10% of r²SCAN+rVV10's value. RPBE, without dispersion, has the same sign as r²SCAN+rVV10."}], "notes": ["With 1 HCOO, 1 of the surface's own F has gone to a new site, and that state's energy includes this, on which the methods can differ much."], "states": {"about": "All of these are r²SCAN+rVV10's, unless a key names another method. An atom's number is its place in the cell, and a bonded neighbour is any atom within about 1.3 times the sum of the covalent radii. A slab's gap and edges are those of the whole thin slab at its k-points, surface states and underside included, so they aren't the material's own. Where a molecule has no bound empty level, its LUMO is a state of its box. The dipole is the whole cell's, and is positive where its positive end is on top. Numbers differ from state to state. Positions are those of the reacting atom, its ligands and their bonded neighbours, or of the atoms around a vacancy, with the vacuum along +z.", "each": [{"state": "the starting surface", "formula": "Pb₂₇F₅₄", "bonded_neighbours_Å": {"Pb26": "F46 2.46, F64 2.48, F66 2.49, F72 2.50, F51 2.57, F37 2.57, F59 2.57"}, "bonds_that_tie_it_to_the_surface_Å": {"Pb26": [2.46, 2.48, 2.49, 2.5, 2.57, 2.57, 2.57]}, "bader_charges_e": {"Pb26": 1.61}, "gap_eV": {"r²SCAN+rVV10": 4.77, "HSE06-D3(BJ)": 5.63}, "band_edges_from_the_vacuum_eV": {"r²SCAN+rVV10": {"highest_filled": -6.68, "lowest_empty": -1.91}, "HSE06-D3(BJ)": {"highest_filled": -7.22, "lowest_empty": -1.59}}, "dipole_e_Å": 0.02, "positions_Å": "Pb26 4.16 7.22 13.39; F37 2.08 8.42 12.50; F46 4.16 7.21 10.93; F51 6.25 8.42 12.49; F59 4.17 4.81 12.49; F64 4.16 9.62 14.04; F66 2.08 6.01 14.03; F72 6.25 6.01 14.04"}, {"state": "the surface with 1 HCOO on its Pb atom and 1 F fewer", "formula": "Pb₂₇CHO₂F₅₃", "other_starts_relaxed_by_dft_lie_higher_by_eV": [0.23, 0.23, 0.23], "bonded_neighbours_Å": {"Pb26": "F63 2.38, F37 2.43, F71 2.46, F46 2.55, F65 2.60"}, "bonds_that_tie_it_to_the_surface_Å": {"Pb26": [2.38, 2.43, 2.46, 2.55, 2.6]}, "ligands'_bonds_to_metal_atoms_Å": ["HCOO: O81–Pb26 2.73, O83–Pb26 2.71"], "rise_from_its_starting_place_Å": -0.14, "bader_charges_e": {"Pb26": 1.57, "O81": -1.29, "O83": -1.29, "sum over the ligands": -0.84}, "gap_eV": {"r²SCAN+rVV10": 4.48, "HSE06-D3(BJ)": 5.38}, "band_edges_from_the_vacuum_eV": {"r²SCAN+rVV10": {"highest_filled": -6.3, "lowest_empty": -1.82}, "HSE06-D3(BJ)": {"highest_filled": -6.9, "lowest_empty": -1.53}}, "dipole_e_Å": 0.24, "positions_Å": "Pb26 4.12 7.29 13.25; F37 2.09 8.41 12.53; F46 4.01 7.13 10.70; F63 4.75 9.28 12.11; F65 2.01 5.98 14.02; F71 6.26 6.73 12.17; O81 5.90 8.41 14.99; C82 4.96 9.03 15.56; O83 3.86 9.32 15.02; H84 5.11 9.35 16.61"}, {"state": "HCOOH", "formula": "CH₂O₂", "bonded_neighbours_Å": {"H1": "O2 0.97"}, "bader_charges_e": {"H1": 0.59, "O4": -1.21}}, {"state": "HF", "formula": "HF", "bonded_neighbours_Å": {"H1": "F2 0.92"}, "bader_charges_e": {"H1": 0.72, "F2": -0.72}}, {"state": "the surface without its Pb atom and 2 F", "formula": "Pb₂₆F₅₂", "other_starts_relaxed_by_dft_lie_higher_by_eV": [0.0, 0.25, 0.3, 0.65], "bonded_neighbours_Å": {"F50": "Pb20 2.33, Pb26 2.54, Pb12 2.54", "F45": "Pb12 2.37, Pb16 2.39, Pb5 2.52", "F58": "Pb25 2.28, Pb16 2.54, Pb19 2.54", "F63": "Pb26 2.42, Pb24 2.44", "Pb12": "F45 2.37, F35 2.44, F46 2.49, F50 2.54, F53 2.55, F48 2.58", "Pb26": "F53 2.32, F63 2.42, F42 2.43, F28 2.47, F50 2.54", "Pb16": "F45 2.39, F47 2.47, F58 2.54, F33 2.54, F48 2.55, F57 2.61", "Pb19": "F60 2.29, F57 2.37, F69 2.42, F62 2.50, F67 2.51, F58 2.54"}, "gap_eV": {"r²SCAN+rVV10": 4.49, "HSE06-D3(BJ)": 5.12}, "dipole_e_Å": 0.52, "positions_Å": "Pb12 6.17 8.35 10.04; Pb16 4.12 4.87 10.03; Pb19 6.11 3.58 13.36; Pb26 6.07 10.81 13.14; F45 4.17 7.19 10.60; F50 6.45 8.37 12.56; F58 3.92 4.55 12.54; F63 3.94 10.31 12.09"}, {"state": "PbF(HCOO)", "formula": "PbCHO₂F", "bonded_neighbours_Å": {"Pb1": "F2 2.04, O5 2.34, O3 2.34, C4 2.67"}, "bader_charges_e": {"Pb1": 1.38, "F2": -0.71, "O3": -1.22, "O5": -1.22}, "homo_lumo_gap_eV": {"r²SCAN+rVV10": 4.98, "HSE06-D3(BJ)": 5.68}, "positions_Å": "Pb1 9.14 7.14 9.22; F2 9.29 9.18 9.28; O3 8.34 7.22 7.01; C4 7.15 7.30 7.44; O5 6.86 7.28 8.66; H6 6.34 7.38 6.70"}, {"state": "PbF₂", "formula": "PbF₂", "bonded_neighbours_Å": {"Pb1": "F2 2.04, F3 2.04"}, "bader_charges_e": {"Pb1": 1.42, "F3": -0.71}}]}, "notes_on_the_results": {"doubts": ["With a first anionic ligand this site rebuilds locally, which in three cases gained only 0.1 to 0.2 eV in r²SCAN+rVV10. The other methods probably differ mostly over that, and not over the exchange. The vacancy rebuilds likewise.", "Against the bulk crystal the vacancy costs 0.27 eV in r²SCAN+rVV10 but 0.74 in HSE06-D3(BJ), so its form may be peculiar to the former."]}, "run_times": ["r²SCAN+rVV10 relaxation in our DFT code, with the learned potential PET-MAD choosing the steps, 14 runs (78 to 84 atoms): 27 to 137 s each on 16 vCPUs (AMD EPYC, Intel Xeon).", "r²SCAN+rVV10 single point in our DFT code, with a search for lower electronic states, 14 runs (78 to 84 atoms): 44 to 183 s each on 16 vCPUs (AMD EPYC, Intel Xeon).", "search for low forms with the learned potential PET-MAD and D3(BJ), 5 runs (78 to 84 atoms): 880 to 4,477 s each on 16 vCPUs (AMD EPYC, Intel Xeon).", "search for low forms with the learned potential PET-MAD and D3(BJ) (81 atoms): 1,565 s on 32 vCPUs (AMD EPYC).", "rev-vdW-DF2 single point in our DFT code, with a search for lower electronic states, 4 runs (78 to 84 atoms): 28 to 66 s each on 16 vCPUs (AMD EPYC, AMD EPYC 9755, Intel Xeon).", "RPBE single point in our DFT code, with a search for lower electronic states, 4 runs (78 to 84 atoms): 20 to 107 s each on 16 vCPUs (AMD EPYC, Intel Xeon).", "HSE06-D3(BJ) single point in our DFT code, with a search for lower electronic states (81 atoms): 15 s on one H200.", "ωB97M-V single point in our DFT code, with a search for lower electronic states (81 atoms): 24 s on one H200.", "HSE06-D3(BJ) single point in our DFT code, with a search for lower electronic states (84 atoms): 27 s on one H100.", "ωB97M-V single point in our DFT code, with a search for lower electronic states (84 atoms): 46 s on one H100.", "search for a molecule's low forms with the learned potential OrbMol-v2, 4 runs (2 to 6 atoms): 11 to 19 s each on 8 vCPUs (AMD EPYC).", "r²SCAN+rVV10 relaxation of a molecule in our DFT code, with the learned potential OrbMol-v2 choosing the steps, 4 runs (2 to 6 atoms): 12 to 45 s each on 16 vCPUs (AMD EPYC).", "r²SCAN+rVV10 single point of a molecule in our DFT code, with a search for lower electronic states, 4 runs (2 to 6 atoms): 32 to 156 s each on 8 vCPUs (AMD EPYC, Intel Xeon).", "rev-vdW-DF2 single point of a molecule in our DFT code, with a search for lower electronic states, 4 runs (2 to 6 atoms): 18 to 50 s each on 8 vCPUs (AMD EPYC, AMD EPYC 9755).", "RPBE single point of a molecule in our DFT code, with a search for lower electronic states, 4 runs (2 to 6 atoms): 9 to 20 s each on 8 vCPUs (AMD EPYC, AMD EPYC 9755).", "HSE06-D3(BJ) single point of a molecule in our DFT code, with a search for lower electronic states, 3 runs (2 to 5 atoms): 19 to 28 s each on 8 vCPUs (AMD EPYC).", "ωB97M-V single point of a molecule in our DFT code, with a search for lower electronic states, 3 runs (2 to 5 atoms): 59 to 72 s each on 8 vCPUs (AMD EPYC).", "HSE06-D3(BJ) single point in our DFT code, with a search for lower electronic states, 2 runs (78 atoms): 215 to 240 s each on 16 vCPUs (AMD EPYC, Intel Xeon).", "ωB97M-V single point in our DFT code, with a search for lower electronic states, 2 runs (78 atoms): 527 to 696 s each on 16 vCPUs (AMD EPYC).", "HSE06-D3(BJ) single point of a molecule in our DFT code, with a search for lower electronic states (6 atoms): 12 s on one H100.", "ωB97M-V single point of a molecule in our DFT code, with a search for lower electronic states (6 atoms): 17 s on one H100.", "r²SCAN+rVV10 single point of the bulk crystal in our DFT code, with a search for lower electronic states (3 atoms): 4 s on 16 vCPUs (AMD EPYC).", "rev-vdW-DF2 single point of the bulk crystal in our DFT code, with a search for lower electronic states (3 atoms): 3 s on 16 vCPUs (AMD EPYC).", "RPBE single point of the bulk crystal in our DFT code, with a search for lower electronic states (3 atoms): 3 s on 16 vCPUs (AMD EPYC).", "HSE06-D3(BJ) single point of the bulk crystal in our DFT code, with a search for lower electronic states (3 atoms): 36 s on 16 vCPUs (AMD EPYC).", "ωB97M-V single point of the bulk crystal in our DFT code, with a search for lower electronic states (3 atoms): 15 s on one H200."]}